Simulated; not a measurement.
{"molecule": "GeF4(NCMe)", "what": "The cross section and rate for the ionisation of (acetonitrile)tetrafluorogermanium by electrons, with its polarisability, in the gas", "formula": "C2H3F4GeN", "ligands": {"NCMe": "acetonitrile"}, "about": "Each species is calculated as one molecule in vacuum, in its lowest form found. Molecules are chosen to fill series, and some have never been made.", "series": ["The ions of MF4(NCMe), in the gas", "The ions of GeF4L (L neutral), in the gas"], "method": {"structure": "The lowest form found of the neutral, a singlet, from starts that the learned potential OrbMol-v2 proposed. It was relaxed in ωB97X-D3(BJ), in PySCF.", "cross_section": "The binary-encounter-Bethe (BEB) model of Kim and Rudd (Phys. Rev. A 50, 3954), a formula with no fitted constant, on the binding and kinetic energies of Hartree–Fock orbitals from PySCF 2.15.1. Those are in def2-TZVP. The level with the largest share (77%) of the orbital that ωB97X-D3(BJ)'s ion lacks is moved to ωB97M-V's vertical ionisation energy, as is any that lies above that, and the others keep Hartree–Fock's energies, which are often too deep. The rates depend strongly on those levels, so they're rougher than the peak. It's the total over all the ions that a collision gives, but leaves out excitation followed by autoionisation. Orbitals of like energies are listed together. Atoms beyond Ne have that basis uncontracted, and SBKJC core potentials, after Huo and Kim (Chem. Phys. Lett. 319, 576). Ionisation from those cores is left out.", "on_G₀W₀'s_levels": "The same sum, on ωB97X-D3(BJ)'s orbitals in that basis, with their binding energies from PySCF's G₀W₀ (density-fitted, by analytic continuation), and with no level moved. Each estimates a band of the photoelectron spectrum, without spin–orbit coupling, though beyond about 20 eV a real band often breaks up into satellites. Levels that DFT puts deeper than 40 eV only keep DFT's energies, and are marked so. A level's make-up is Löwdin's, in the free atoms' orbitals.", "dipole_and_polarisability": "ωB97M-V without its VV10 term, in PySCF, with all electrons in x2c-TZVPPall and diffuse functions. The polarisability is the electronic part alone, from the dipole in small static fields."}, "checks_against_measurements": ["On 13 measured peak cross sections of main-group molecules (etchants, CO2 and halides of Si, Ga, Ge and Sn), BEB on Hartree–Fock's levels is off by a mean of 1.54 Å² (20.6%), and it misses the limits that were set beforehand (20% in values, 50% in their differences, and 85% of those with the right sign). Its mean signed error is -9.8%, and its largest is 3.71 Å². Its differences between related molecules are 38% off, and 10 of the 11 that are clearly not zero have the right sign. On those 13, BEB on G₀W₀'s levels is off by 22.7%, and misses the limits too. On 7 more (alcohols, oxides of nitrogen and C2H2), which are too few to judge, the two are off by 12.5% and 20.6%, or 16.1% and 19.5% with a rough value for SiMe4.", "The rates, and the cross sections away from the peak, aren't checked.", "On 240 measured photoelectron bands up to 20 eV, of 50 small closed-shell molecules with no metal (matched in order), G₀W₀ is off by a mean of 0.24 eV (1.6%) and at most 1.0 eV, which passes the limit of 3% that was set beforehand. On 58 measured first bands of closed shells, many with heavy atoms, G₀W₀ is off by a mean of 0.15 eV (1.3%) and at most 0.5 eV, which passes the limit of 3% that was set beforehand. Radicals' aren't checked.", "On 16 measured polarisabilities (of hydrides, halides, three metallocenes and OsO4), ωB97M-V is off by a mean of 0.31 Å³ (3.6%), which passes the limit of 6% that was set beforehand, as do its trends. It had no case like this one, so this counts as unchecked."], "doubts": ["Some of these results are doubtful; see the notes after them."], "vertical_ionisation_energy_eV": {"ωB97M-V": 13.34, "PBE0-D3(BJ)": 12.76, "r²SCAN-D4": 12.14, "B2GP-PLYP-D3(BJ)": 13.72}, "Hartree–Fock_orbitals_[binding_eV,kinetic_eV,electrons]": [[14.3, 40.4, 4, "moved to the ionisation energy"], [16.5, 78.4, 2], [16.5, 86.5, 4], [17.1, 82.3, 4], [17.4, 83.4, 4], [17.8, 75.2, 4], [18.3, 32.3, 4], [19.1, 73.4, 4], [19.3, 53.5, 2], [20.5, 50.4, 2], [22.3, 57.8, 2], [29.5, 38.5, 2], [35.1, 61.0, 2], [42.3, 104.9, 6], [43.2, 97.8, 2], [308.4, 435.8, 4], [425.3, 602.0, 2], [715.1, 1013.4, 8]], "BEB_cross_section_Å²": {"15 eV": 0.193, "20 eV": 1.44, "30 eV": 5.16, "50 eV": 9.17, "70 eV": 10.8, "100 eV": 11.4, "200 eV": 10.2, "500 eV": 6.54, "1000 eV": 4.13}, "its_peak": {"eV": 104, "Å²": 11.4}, "BEB_rate_coefficient_for_Maxwellian_electrons_m³_per_s": {"kT = 2 eV": {"value": 3.3e-17, "with_the_methods'_highest_and_lowest_ionisation_energies": [2.8e-17, 6e-17]}, "kT = 3 eV": {"value": 5.2e-16, "with_the_methods'_highest_and_lowest_ionisation_energies": [4.8e-16, 7.4e-16]}, "kT = 5 eV": {"value": 6e-15, "with_the_methods'_highest_and_lowest_ionisation_energies": [5.7e-15, 7.1e-15]}, "kT = 10 eV": {"value": 4.8e-14, "with_the_methods'_highest_and_lowest_ionisation_energies": [4.7e-14, 5.3e-14]}}, "on_G₀W₀'s_levels": {"G₀W₀_levels_[binding_eV,kinetic_eV,electrons,make-up]": [[14.0, 67.8, 4, "53% F 2p, 23% N 2p"], [14.3, 67.6, 4, "59% F 2p, 20% N 2p"], [14.4, 86.0, 2, "81% F 2p"], [15.0, 83.4, 4, "86% F 2p"], [15.3, 84.0, 4, "98% F 2p"], [15.6, 74.8, 4, "86% F 2p"], [17.1, 74.0, 4, "86% F 2p"], [17.4, 28.3, 4, "62% C 2p, 25% H 1s"], [17.4, 55.9, 2, "42% F 2p, 22% N 2p"], [18.8, 45.0, 2, "45% C 2p"], [20.1, 56.8, 2, "49% F 2p"], [26.3, 39.9, 2, "47% C 2s, 24% C 2p"], [30.2, 62.1, 2, "43% N 2s, 29% C 2s"], [36.3, 105.8, 6, "89% F 2s"], [37.2, 95.8, 2, "83% F 2s"], [282.2, 435.3, 4, "99% C 1s", "DFT's"], [393.8, 601.2, 2, "99% N 1s", "DFT's"], [673.2, 1012.9, 8, "100% F 1s", "DFT's"]], "BEB_cross_section_Å²": {"15 eV": 0.143, "20 eV": 2.21, "30 eV": 6.46, "50 eV": 10.9, "70 eV": 12.6, "100 eV": 13.1, "200 eV": 11.6, "500 eV": 7.4, "1000 eV": 4.65}, "its_peak": {"eV": 100, "Å²": 13.1}, "BEB_rate_coefficient_for_Maxwellian_electrons_m³_per_s": {"kT = 2 eV": 4.5e-17, "kT = 3 eV": 7.3e-16, "kT = 5 eV": 8e-15, "kT = 10 eV": 6.1e-14}, "agreement": "Its first level, at 13.95 eV, is 5% above ωB97M-V's vertical ionisation energy without its spin–orbit shift. Its peak is 15% above that on Hartree–Fock's levels, and its rate at kT = 3 eV is 39% above theirs."}, "in_ωB97M-V": {"dipole_moment_D": 8.52, "mean_polarisability_Å³": 8.64}, "atoms_in_ωB97X-D3(BJ)_Å": "Ge 0.000 0.000 0.000; F 0.691 -1.091 1.123; F -1.475 0.352 0.814; F 0.666 1.575 -0.078; F -0.626 -0.662 -1.449; C 4.199 -0.992 -2.286; C 2.944 -0.698 -1.609; N 1.959 -0.467 -1.078; H 4.843 -0.112 -2.254; H 3.998 -1.259 -3.324; H 4.695 -1.824 -1.785", "notes_on_the_results": {"doubts": ["ωB97M-V probably spreads the hole over the fluorines too widely. For 112 smaller fluorides where r²SCAN is similarly low, its vertical ionisation energy was a median 0.31 eV (2%) below CCSD(T)'s, and mostly 0.1 to 0.5 eV."]}, "run_times": ["ωB97X-D3(BJ) relaxations of a neutral species, with its vibrations, and its single points in four functionals and with spin–orbit coupling, and its ions at that structure, its Hartree–Fock orbitals and its dipole in small fields, in PySCF (11 atoms): 949 s on 8 vCPUs (AMD EPYC).", "ωB97X-D3(BJ) single points of a neutral and its cation, with the neutral's Hartree–Fock orbitals and G0W0 levels, in PySCF (11 atoms): 127 s on 8 vCPUs (AMD EPYC)."]}